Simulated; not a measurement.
{"material": "amorphous Si₉₃Al₇ oxynitride with 48% N", "nominal_atomic_percent": {"Al": 2.71, "N": 29.43, "O": 31.88, "Si": 35.98}, "how_its_cells_were_made": "The learned potential PET-MAD-S 1.6 cooled 6 melts of about 97 atoms (starting temperature 3900 to 4300 K) at 86 to 94 K/ps, with its pressure corrected to DFT's, to 45% of their starting temperature, and then to 300 K in a few ps. VASP, in r²SCAN+rVV10 without spin, then relaxed each glass's atoms and volume at 0 K. Springs kept the hot anions from pairing. So fast a quench leaves more disorder than a real glass has, and the composition may really crystallise or unmix.", "cell": "Number 3 of 6. One cell's values scatter about the glass's.", "atoms_in_the_cell": {"Al": 3, "N": 29, "O": 31, "Si": 35}, "structure": {"method": "A learned potential's quench, last relaxed in r²SCAN+rVV10 by our DFT code.", "cubic_cell_side_angstrom": 10.527, "positions_angstrom": {"Al": [[8.36, 0.29, 7.09], [2.57, 8.6, 8.61], [1.03, 1.05, 8.13]], "N": [[5.41, 6.29, 8.97], [7.93, 9.78, 5.64], [5.62, 5.92, 3.51], [8.39, 9.42, 8.18], [3.95, 0.96, 2.47], [9.65, 3.41, 5.44], [4.59, 6.37, 1.05], [6.47, 3.97, 7.69], [1.37, 7.63, 4.83], [4.6, 1.69, 7.98], [6.75, 3.66, 4.81], [7.47, 2.15, 1.32], [9.86, 3.31, 2.5], [3.4, 2.37, 0.06], [2.6, 10.47, 9.38], [6.31, 8.11, 6.83], [5.26, 5.78, 6.18], [7.24, 7.6, 1.53], [4.21, 8.05, 4.8], [9.44, 4.02, 7.8], [2.25, 7.54, 10.25], [8.04, 10.12, 0.35], [5.38, 0.56, 0.01], [2.9, 4.98, 9.65], [2.02, 0.75, 6.59], [7.23, 4.76, 2.05], [7.49, 1.87, 6.64], [8.64, 1.37, 4.19], [0.5, 5.76, 6.08]], "O": [[4.05, 9.14, 1.01], [3.09, 5.55, 4.7], [9.16, 3.95, 0.07], [1.22, 4.17, 0.59], [1.38, 2.63, 8.83], [5.65, 4.25, 10.21], [6.25, 9.98, 2.32], [7.22, 1.66, 9.1], [10.46, 10.04, 5.01], [4.62, 10.38, 6.19], [1.21, 8.26, 7.56], [0.99, 9.36, 1.17], [8.76, 9.4, 2.96], [0.23, 5.69, 9.24], [1.42, 1.22, 1.15], [0.03, 0.09, 9.55], [0.82, 1.74, 4.22], [2.26, 3.14, 2.54], [5.99, 1.16, 4.29], [9.87, 8.18, 10.14], [2.73, 7.74, 2.61], [0.95, 5.18, 3.35], [3.98, 8.08, 7.5], [9.88, 1.27, 7.34], [8.08, 5.57, 6.1], [3.82, 2.1, 5.17], [0.63, 6.45, 1.13], [7.99, 5.71, 9.23], [9.38, 7.68, 6.45], [4.92, 3.29, 3.02], [2.4, 10.05, 4.2]], "Si": [[2.65, 8.46, 4.09], [6.17, 4.3, 3.31], [4.92, 8.85, 6.12], [1.48, 5.8, 10.31], [0.88, 3.98, 2.26], [5.26, 6.92, 7.48], [6.29, 2.3, 7.92], [9.15, 2.67, 6.9], [6.54, 5.0, 9.05], [2.83, 1.93, 1.63], [9.9, 2.49, 4.01], [4.64, 1.88, 3.76], [2.27, 3.4, 9.9], [8.92, 10.19, 4.35], [7.22, 2.0, 4.89], [1.32, 0.02, 0.1], [4.93, 10.4, 1.52], [8.01, 8.51, 6.75], [9.07, 9.53, 9.69], [7.08, 1.08, 0.16], [9.6, 4.91, 6.28], [4.07, 1.1, 9.59], [3.69, 1.17, 6.51], [1.29, 0.41, 5.03], [6.65, 4.75, 6.14], [0.47, 7.51, 6.32], [8.35, 3.51, 1.46], [4.53, 6.32, 4.71], [9.37, 4.83, 9.29], [6.35, 6.34, 1.96], [1.51, 5.92, 4.67], [3.49, 7.66, 1.17], [7.6, 9.17, 1.78], [4.48, 5.44, 10.17], [0.65, 7.94, 0.51]]}}, "density": {"method": "The volume that VASP's r²SCAN+rVV10 gave after the learned potential's quench.", "known_error": "It was 4% from the measured density (root mean square) in 45 oxide glasses and dense films.", "g_per_cm3": 2.8}, "thermal_conductivity": {"method": "Calculated by the harmonic theory of Allen and Feldman, in r²SCAN+rVV10 without spin, by our plane-wave PAW DFT code. That relaxed the cell's atoms again at its volume, to 0.003 eV/Å, and found its force constants by perturbation theory, at 500 eV and Γ. They were interpolated to 4×4×4 wavevectors, with the long-ranged forces of the Born charges. A mode's diffusivity sums its couplings to the others by the heat flux, and we gave that sum's delta function a Gaussian's standard deviation of 1.7 meV, which is four spacings of the lower half of the modes. The modes have Bose–Einstein statistics, and the structure is frozen at every temperature. Anharmonicity, the long free paths of sound waves, any electrons' heat and a film's interfaces are left out.", "known_error": "It usually reads low, and it failed its check on films. For about 55 bulk oxide glasses at room temperature, it gave a median 0.8 of the measured value, and 0.65 to 1.1 for eight in ten. About a quarter of those were measured as diffusivities, which we multiplied by our own heat capacities. For 19 oxide and nitride films the median was 0.8 too, but that range was 0.5 to 1.6, and it predicted the changes between one laboratory's films no better than assuming none. In–Zn and In–Ga–Zn oxides read 0.45 to 0.75, and no oxide of Hf or Zr could be checked. Other temperatures are nearly unchecked, and the cold values can be much lower still, as Si₃N₄'s was at 100 K.", "cautions": ["Some of these results are doubtful; see the notes after them."], "at_300_k_w_per_m_k": 1.18, "along_x_y_and_z_at_300_k_w_per_m_k": [1.23, 1.15, 1.16], "by_temperature_w_per_m_k": {"100 K": 0.473, "150 K": 0.731, "200 K": 0.924, "250 K": 1.07, "300 K": 1.18, "400 K": 1.33, "500 K": 1.42, "600 K": 1.48}, "notes_on_the_results": {"cautions": ["In this cell, halving or doubling the Gaussian changes the value at 100 K by 14%."]}}, "dielectric_response": {"method": "Perturbation theory in r²SCAN+rVV10 by our DFT code, on a shifted 2×2×2 mesh, with the ions' part from the harmonic modes at Γ. One soft mode can dominate that part in a cell.", "known_error": "These weren't themselves checked against measurements. In 356 oxide cells both constants were a median 2% above those of a method in VASP, whose static constant erred by about 25% against measured oxides. That one was 1.6 to 1.8 times too high for five of nine films with much La or Zr, and only 0.4 to 0.6 of the four highest measured constants, those of Nb₂O₅, SrTa₂O₆, LaLuO₃ and a bismuth borate.", "electronic_dielectric_constant": 3.15, "static_dielectric_constant": 6.52, "mean_born_charges_e": {"Al": 2.77, "N": -2.22, "O": -1.87, "Si": 3.25}}, "run_times": ["r²SCAN+rVV10 relaxation, perturbation theory with a field and Allen–Feldman sums in our DFT code (98 atoms): 366 s on 16 vCPUs (AMD EPYC)."]}